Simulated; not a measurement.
{"formula": "Be2(BO3)(OH)·H2O", "space_group": "P1", "property": "infrared spectrum", "method": {"name": "r²SCAN+rVV10, from the harmonic vibrations at Γ and the Born charges, with the response to a field in r²SCAN", "program": "dft", "known_error": "In our tests of r²SCAN on 200 measured infrared and Raman lines of 41 crystals, half of the frequencies were within 1.6% and nine in ten within 7%, soft ones worst, but no intensity was compared with a measurement."}, "notes": ["By symmetry, the optical modes are 30A, seen in both Raman and infrared spectra.", "Only a few kinds of bond are examined in naming a mode's motion, so it may also stretch others.", "The lines are at their harmonic, transverse frequencies. Stability away from Γ wasn't calculated. Intensities are areas, averaged over directions and for a mole of the formula as it's written. A relative one has the largest as 100. Only the main shares of the kinetic energy are given.", "The remaining notes are on the crystal's structure and ground state.", "The gap in r²SCAN+rVV10 is typically 20 to 30% too narrow, by our tests."], "caution": "Some of these results are doubtful; see the notes after them.", "structure": {"cell": {"a": 4.413, "b": 4.427, "c": 5.241, "alpha": 91.36, "beta": 91.08, "gamma": 119.84}, "sites": [["Be", "1a", 0, 0, 0], ["Be", "1a", 0.3391, 0.678, 0.2064], ["H", "1a", 0.1253, 0.8639, 0.6099], ["H", "1a", 0.2359, 0.4684, 0.583], ["H", "1a", 0.7478, 0.8681, 0.6072], ["B", "1a", 0.6704, 0.3404, 0.0981], ["O", "1a", 0.3456, 0.6987, 0.5123], ["O", "1a", 0.3617, 0.0321, 0.1011], ["O", "1a", 0.6708, 0.6499, 0.101], ["O", "1a", 0.9797, 0.3398, 0.0917], ["O", "1a", 0.9941, 0.9798, 0.6845]], "relaxed_in": "r²SCAN+rVV10", "starting_structure": "a calculated one from the Open Quantum Materials Database"}, "values": {"infrared_active_lines": 30, "strongest_line_cm-1": 2543, "its_intensity_km_per_mol": 3980, "total_intensity_km_per_mol": 12877, "highest_polar_longitudinal_frequency_cm-1": 3634, "lines": [{"frequency_cm-1": 130, "symmetry": "A", "relative_intensity": 0, "raman_active": true, "kinetic_energy": "O 89%"}, {"frequency_cm-1": 142, "symmetry": "A", "relative_intensity": 0, "raman_active": true, "kinetic_energy": "O 90%"}, {"frequency_cm-1": 256, "symmetry": "A", "relative_intensity": 7, "raman_active": true, "kinetic_energy": "O 87%"}, {"frequency_cm-1": 300, "symmetry": "A", "relative_intensity": 0, "raman_active": true, "kinetic_energy": "O 91%"}, {"frequency_cm-1": 345, "symmetry": "A", "relative_intensity": 2, "raman_active": true, "kinetic_energy": "O 90%", "motion": "turns BO₃ groups"}, {"frequency_cm-1": 360, "symmetry": "A", "relative_intensity": 0, "raman_active": true, "kinetic_energy": "O 91%"}, {"frequency_cm-1": 389, "symmetry": "A", "relative_intensity": 2, "raman_active": true, "kinetic_energy": "O 77%"}, {"frequency_cm-1": 409, "symmetry": "A", "relative_intensity": 0, "raman_active": true, "kinetic_energy": "O 76%, Be 18%"}, {"frequency_cm-1": 596, "symmetry": "A", "relative_intensity": 0, "raman_active": true, "kinetic_energy": "O 80%, B 18%", "motion": "turns BO₃ groups"}, {"frequency_cm-1": 653, "symmetry": "A", "relative_intensity": 0, "raman_active": true, "kinetic_energy": "Be 56%, O 27%"}, {"frequency_cm-1": 667, "symmetry": "A", "relative_intensity": 1, "raman_active": true, "kinetic_energy": "Be 61%, O 30%"}, {"frequency_cm-1": 683, "symmetry": "A", "relative_intensity": 0, "raman_active": true, "kinetic_energy": "H 81%"}, {"frequency_cm-1": 690, "symmetry": "A", "relative_intensity": 2, "raman_active": true, "kinetic_energy": "B 33%, Be 31%, O 22%"}, {"frequency_cm-1": 750, "symmetry": "A", "relative_intensity": 12, "raman_active": true, "kinetic_energy": "Be 57%, O 27%", "motion": "stretches Be–O"}, {"frequency_cm-1": 765, "symmetry": "A", "relative_intensity": 17, "raman_active": true, "kinetic_energy": "Be 72%, O 24%", "motion": "stretches Be–O"}, {"frequency_cm-1": 779, "symmetry": "A", "relative_intensity": 15, "raman_active": true, "kinetic_energy": "Be 41%, O 40%, B 18%", "motion": "stretches Be–O"}, {"frequency_cm-1": 817, "symmetry": "A", "relative_intensity": 9, "raman_active": true, "kinetic_energy": "Be 70%, O 26%", "motion": "stretches Be–O"}, {"frequency_cm-1": 827, "symmetry": "A", "relative_intensity": 8, "raman_active": true, "kinetic_energy": "O 60%, Be 38%", "motion": "stretches Be–O"}, {"frequency_cm-1": 833, "symmetry": "A", "relative_intensity": 6, "raman_active": true, "kinetic_energy": "O 56%, Be 40%", "motion": "stretches Be–O"}, {"frequency_cm-1": 922, "symmetry": "A", "relative_intensity": 11, "raman_active": true, "kinetic_energy": "H 71%, Be 20%", "motion": "turns OH groups"}, {"frequency_cm-1": 1000, "symmetry": "A", "relative_intensity": 0, "raman_active": true, "kinetic_energy": "O 96%", "motion": "stretches B–O symmetrically"}, {"frequency_cm-1": 1012, "symmetry": "A", "relative_intensity": 12, "raman_active": true, "kinetic_energy": "H 87%", "motion": "turns H₂O groups"}, {"frequency_cm-1": 1149, "symmetry": "A", "relative_intensity": 7, "raman_active": true, "kinetic_energy": "H 92%", "motion": "turns H₂O groups"}, {"frequency_cm-1": 1224, "symmetry": "A", "relative_intensity": 0, "raman_active": true, "kinetic_energy": "H 97%", "motion": "turns H₂O groups"}, {"frequency_cm-1": 1320, "symmetry": "A", "relative_intensity": 25, "raman_active": true, "kinetic_energy": "B 73%, O 25%", "motion": "stretches B–O antisymmetrically"}, {"frequency_cm-1": 1325, "symmetry": "A", "relative_intensity": 24, "raman_active": true, "kinetic_energy": "B 73%, O 25%", "motion": "stretches B–O antisymmetrically"}, {"frequency_cm-1": 1653, "symmetry": "A", "relative_intensity": 1, "raman_active": true, "kinetic_energy": "H 95%", "motion": "bends H₂O groups"}, {"frequency_cm-1": 2543, "symmetry": "A", "relative_intensity": 100, "raman_active": true, "kinetic_energy": "H 89%", "motion": "stretches O–H antisymmetrically"}, {"frequency_cm-1": 2817, "symmetry": "A", "relative_intensity": 45, "raman_active": true, "kinetic_energy": "H 95%", "motion": "stretches O–H symmetrically"}, {"frequency_cm-1": 3615, "symmetry": "A", "relative_intensity": 13, "raman_active": true, "kinetic_energy": "H 94%", "motion": "stretches O–H"}]}, "ground_state": {"method": "r²SCAN+rVV10", "program": "dft", "energy_above_hull_meV_per_atom": 0, "magnetic_order": "none"}, "notes_on_the_results": {"notes": ["The Born charges, as means over directions and each element's atoms, are 1.83 for Be, 0.67 for H, 2.06 for B and −1.55 for O. A line's dipole needn't follow from the mean Born charges, since their principal values run from 0.23 to 1.77 for H, from 0.67 to 2.75 for B and from −2.33 to −0.83 for O.", "A proton lies in a short hydrogen bond, which harmonic vibrations describe poorly."]}, "run_times": {"this_property": ["r²SCAN+rVV10 finite-difference Γ-point phonons with their ground state (11 atoms, 120 k-points): 58 s on 16 vCPUs (AMD EPYC).", "r²SCAN DFPT permittivity and Born charges with their ground state (11 atoms, 120 k-points, further k-points of its own for the field's response): 8 s on 16 vCPUs (AMD EPYC).", "Together these used 18 vCPU-minutes."]}}